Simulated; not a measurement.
{"formula": "La2MoO6", "space_group": "I4_1/acd", "property": "Seebeck coefficient against doping and temperature", "of": {"carriers": "electrons"}, "method": {"name": "Boltzmann equation at a constant relaxation time, on HSE06's bands with spin–orbit coupling, as our own script fitted them to its levels and r²SCAN's", "program": "The DFT code and BoltzTraP2 26.3.1", "known_error": "In our only tests with gaps over 1 eV in r²SCAN, on three oxides and TiCoSb, whose gaps reach 2.2 eV, it fell short of all 14 measured coefficients, typically by a third. Our checks add no k-points between the lines that a note describes, so a value can occasionally be off by several times what they show, above all where many bands cross near an edge, as in a supercell."}, "notes": ["Each mass is that of one parabolic band with as many electrons and the same conductivity or Seebeck coefficient.", "While one sign of carrier conducts, the coefficient depends on how the relaxation time changes with energy, and not on its length. The second set of values has scattering in proportion to the density of states, which in doped crystals missed measurements by more, nearly always falling short, and sometimes had the wrong sign.", "The highest power factor is sought among the dopings of 10¹⁷ to 10²¹ per cm³ that give the coefficient the carriers' own sign, and leave the Fermi level within 0.5 eV of the gap.", "Doping only moves the Fermi level in the static crystal's bands, which is crude at 10²¹ per cm³. Phonon drag and polarons are left out, and whether the crystal can be so doped or so heated isn't calculated.", "The remaining notes are on the crystal's structure and ground state.", "In a wide-gap oxide of Ti, V, Nb, Ta, Mo or W, the gap in r²SCAN is typically 0 to 15% below the measured edge of absorption, by our tests."], "caution": "Some of these results are doubtful; see the notes after them.", "structure": {"origin_choice": 2, "cell": {"a": 5.8, "c": 32.116}, "sites": [["La", "16d", 0, 0.25, 0.0385], ["Mo", "8a", 0, 0.25, 0.375], ["O", "16e", 0.2439, 0, 0.25], ["O", "32g", 0.1667, 0.0816, 0.8398]], "relaxed_in": "r²SCAN", "starting_structure": "a calculated one from the Materials Project"}, "values": {"net_doping_per_cm3": [1e+18, 1e+19, 1e+20, 1e+21], "seebeck_coefficient_microvolt_per_K": {"300 K": [-658, -460, -262, -76], "600 K": [-721, -523, -325, -131], "900 K": [-772, -574, -376, -184]}, "seebeck_coefficient_with_scattering_by_density_of_states_microvolt_per_K": {"300 K": [-655, -457, -262, -76], "600 K": [-710, -511, -313, -109], "900 K": [-748, -550, -351, -153]}, "seebeck_coefficient_by_axis_microvolt_per_K": {"a": {"300 K": [-657, -459, -262, -75], "600 K": [-720, -522, -324, -130], "900 K": [-771, -573, -375, -183]}, "c": {"300 K": [null, null, null, null], "600 K": [null, null, null, null], "900 K": [null, null, null, null]}}, "conductivity_over_relaxation_time_1e18_per_ohm_m_s": {"300 K": [0.0094, 0.094, 0.94, 9.6], "600 K": [0.0078, 0.078, 0.77, 6.6], "900 K": [0.0053, 0.053, 0.52, 4.5]}, "conductivity_over_relaxation_time_by_axis_1e18_per_ohm_m_s": {"a": {"300 K": [0.014, 0.14, 1.4, 14], "600 K": [0.011, 0.11, 1.1, 9.6], "900 K": [0.0078, 0.078, 0.76, 6.5]}, "c": {"300 K": [null, null, null, null], "600 K": [null, null, null, null], "900 K": [null, null, null, null]}}, "fermi_level_above_the_conduction_band_bottom_eV": {"300 K": [-0.14, -0.08, -0.02, 0.09], "600 K": [-0.33, -0.21, -0.09, 0.06], "900 K": [-0.56, -0.38, -0.2, 0.0]}, "conductivity_mass_in_electron_masses": {"300 K": [3.0, 3.0, 3.0, 2.9], "600 K": [3.6, 3.6, 3.6, 4.3], "900 K": [5.3, 5.3, 5.4, 6.3]}, "seebeck_mass_in_electron_masses": {"300 K": [3.6, 3.6, 3.5, 2.6], "600 K": [2.9, 2.9, 2.9, 2.5], "900 K": [2.9, 2.9, 2.9, 2.8]}, "highest_power_factor_over_relaxation_time_1e10_W_per_m_K2_s": {"300 K": 8.3, "600 K": 13, "900 K": 15}, "doping_at_that_power_factor_per_cm3": {"300 K": 4e+20, "600 K": 5e+20, "900 K": 1e+21}, "seebeck_coefficient_at_that_power_factor_microvolt_per_K": {"300 K": -156, "600 K": -184, "900 K": -187}, "gap_of_these_bands_eV": 4.0}, "ground_state": {"method": "r²SCAN", "program": "dft", "energy_above_hull_meV_per_atom": 0, "magnetic_order": "none"}, "notes_on_the_results": {"notes": ["The bands are r²SCAN's, corrected by a fit to HSE06's own levels at 33 k-points. Near the edges the fit misses a point that is left out of it by about 5 meV, on average.", "The bands have a gap of 4.00 eV, against a gap of 3.05 eV in r²SCAN with spin–orbit coupling. HSE06 places f bands only roughly, so these results would be unreliable if the narrow f bands of La lay near a band edge, which this calculation doesn't tell.", "The sums count the calculated bands' states within 1.2 eV of the band edges, with BoltzTraP2's limit on the Fermi function's argument (fd._FD_XMAX) set to 60. For the second set, our script finds the mean squared velocity at each energy in bins of 0.005 meV, on up to eight randomly shifted k-meshes.", "BoltzTraP2 interpolated the bands from 232 k-points that symmetry leaves distinct, and misses further points near the edges by about 2 meV. The crystal's lattice planes lie up to 16.1 Å apart, so each k-point near a band edge was put on a line of 16 across the zone, at right angles to those planes. As a check, the sums were repeated with lines of half as many, and with a Fourier series that is smoother from one line to the next, each time with other random shifts. That changes the given tables of Seebeck coefficients and conductivities by 3% or less, with a coefficient's size taken as at least 86 μV/K and at most 500. Any that it changes by over 5%, or doesn't give, is null, as is an axis's coefficient wherever its conductivity is. So is any mass or power factor that rests on one, or itself changes by over 10%, or whose best doping isn't settled.", "The values without an axis are for grains of all orientations side by side. It can conduct under 5% as well along c as it does at best, so the coefficient there is of little use."]}, "run_times": {"this_property": ["r²SCAN+SOC single point with band energies, 9 runs (36 atoms, 25 k-points): from 16 s (bands at 3 k-points) to 5.4 min (bands at 45 k-points) on 16 vCPUs, summing to 21 min.", "Gaussian-process model of a hybrid's correction to the bands, 3 runs: 1 to 2 s each on 4 vCPUs (Intel Xeon), summing to 4 s.", "HSE06+SOC single point with band energies, 5 runs (36 atoms, 9 k-points, bands at 6 k-points, light settings): 2.6 to 3.1 min each on 32 vCPUs (AMD EPYC), summing to 14 min.", "BoltzTraP2, band interpolation and Boltzmann transport, 3 runs (36 atoms, 29 bands): from 28 s (130 irreducible k-points) to 29 s (232 irreducible k-points) on 4 vCPUs (AMD EPYC), summing to 86 s.", "Together these used 13 vCPU-hours."]}}